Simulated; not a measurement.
{"formula": "MnCuAu4", "space_group": "C2/m", "property": "Bader charges", "method": {"name": "r²SCAN, with Bader's analysis of the density", "program": "our DFT code", "known_error": "In our tests on over 100 crystals, our DFT code's and VASP's mean charges of an element differed by 0.01 e in the median, and by about 0.3 e at most, in perchlorates, where our DFT code's match a calculation with all the electrons."}, "notes": ["A Bader charge is not an oxidation state: in a salt it's usually smaller, and in an alloy it also counts how the atoms share the space.", "Our own script averages the atoms' charges, and gives any maximum of the density on a bond between two like atoms of a non-metal or metalloid to those atoms.", "Electrons between the atoms, as in an electride, count as an atom's unless the density has a maximum there.", "The values leave out spin–orbit coupling.", "The remaining notes are on the crystal's structure and ground state.", "r²SCAN can give a metal moments that are too large, or that the real one lacks, and can choose the wrong order."], "values": {"mean_charges_e": {"Mn": 1.06, "Cu": 0.36, "Au": -0.36}, "mean_basin_volumes_Å3": {"Mn": 10.8, "Cu": 11.5, "Au": 18.8}}, "structure": {"cell": {"a": 9.504, "b": 3.647, "c": 5.896, "beta": 107.75}, "sites": [["Mn", "2a", 0, 0, 0], ["Cu", "2c", 0, 0, 0.5], ["Au", "4i", 0.3391, 0, 0.1736], ["Au", "4i", 0.3462, 0, 0.6668]], "relaxed_in": "r²SCAN", "starting_structure": "a calculated one from the Alexandria database"}, "ground_state": {"method": "r²SCAN", "program": "our DFT code", "energy_above_hull_meV_per_atom": 25, "magnetic_order": "antiferromagnetic"}, "run_times": {"this_property": ["Our DFT code, r²SCAN single point with Bader charges (12 atoms, 432 k-points, spin-polarised): 63 s on 16 vCPUs (AMD EPYC)."]}}